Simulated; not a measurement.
{"formula": "PtSi3P2", "space_group": "P1", "property": "point defect", "of": {"defect": "Se on P's site", "site": ["P", "1a", 0.4431, 0.682, 0.3273]}, "method": {"name": "HSE06 supercell at one k-point, with the atoms held where r²SCAN left them after a search in PBEsol, and corrected for its size", "program": "VASP 6.6.1, with our DFT code for the band gap and the permittivities, and pydefect 0.10.1 for the correction"}, "notes": ["Only the nearest neighbours are listed, so longer bonds may be left out.", "A shallow level's depth isn't the hybrid's own, since the model takes its mass and permittivity from the study in r²SCAN."], "caution": "Some of these results are doubtful; see the notes after them.", "structure": {"cell": {"a": 4.868, "b": 5.502, "c": 8.104, "alpha": 91.51, "beta": 93.48, "gamma": 108.03}, "sites": [["Pt", "1a", 0, 0, 0], ["Pt", "1a", 0.1471, 0.283, 0.442], ["Si", "1a", 0.2045, 0.7375, 0.8379], ["Si", "1a", 0.3245, 0.0389, 0.2457], ["Si", "1a", 0.5012, 0.3092, 0.6743], ["Si", "1a", 0.7083, 0.6155, 0.1107], ["Si", "1a", 0.8134, 0.2471, 0.1961], ["Si", "1a", 0.8156, 0.8932, 0.5152], ["P", "1a", 0.339, 0.403, 0.9203], ["P", "1a", 0.4431, 0.682, 0.3273], ["P", "1a", 0.6423, 0.9778, 0.7593], ["P", "1a", 0.9427, 0.5554, 0.6046]], "relaxed_in": "r²SCAN", "starting_structure": "a calculated one from the Materials Project"}, "values": {"host_band_gap_eV": 1.02, "stable_charges": [1, 0], "further_charges_may_be_stable": true, "transition_levels": [{"charges": "+1/0", "above_valence_band_eV": 1.01, "below_conduction_band_eV": 0.01, "kind": "shallow donor"}]}, "ground_state": {"method": "r²SCAN", "program": "our DFT code", "energy_above_hull_meV_per_atom": 0, "magnetic_order": "none"}, "notes_on_the_results": {"notes": ["Charges from +1 to −1 were calculated, in a supercell of 48 atoms whose images lie 9.7 Å apart. There, at one mean-value k-point, away from Γ, VASP relaxed twelve defect structures with PBEsol, and then, with r²SCAN, the best at each charge that the defect held. A relaxation stops, often at its first step in the second functional, once it is predicted to gain under 4 meV more in the first or 8 meV in the second, and that gain is counted. One that runs out of steps may have up to 50 meV left. The size correction (after Kumagai and Oba) uses a static permittivity of 17.3 to 18.7 by axis. Of three sites it is on the one that is lowest at a charge of +1, by 0.03 and 0.18 eV in PBEsol. Its other charges were started only there, and on another site its levels may differ. Of the four sites that P has, only three were calculated.", "VASP then ran HSE06 on two of the defect's structures and on the perfect cell, with the atoms held. Those are the states that were stable in r²SCAN or might become so, and the hybrid hasn't tested any other charge. The valence-band top is the perfect cell's highest level, moved by r²SCAN's step from its k-point to the true top, and the gap of 1.0 eV is HSE06's by our DFT code. These values leave out spin–orbit coupling, which narrows the ground state's gap by 0.02 eV.", "As the Fermi level rises through the gap, the defect's charge goes from +1 to 0. (+1/0) is shallow: no deeper state of its electron was found, and a hydrogen-like model with a calculated band mass of 0.25 free-electron masses binds it by roughly 0.01 eV. No negative state was found to be stable in the gap.", "Counting from the valence-band top, the study from r²SCAN's energies, in the same gap, has (+1/0) shallow, about 0.01 eV from the conduction-band bottom by a hydrogen-like model.", "At a charge of +1, it has 3 Si at 2.42 to 2.46 Å and 1 Pt at 2.60 Å, where P had 3 Si at 2.29 to 2.33 Å and 1 Pt at 2.46 Å.", "In HSE06 some of the charge is in a band at a charge of 0, so that state is left out.", "This method can miss carriers that trap themselves on low-spin Co in its oxides, so it may miss one on Pt here, and a shallow level may in truth be deep. At a charge of −1 the extra electrons spread widely from each of the search's usual starting structures that settled in PBEsol, whose conduction band lies too low. So four distorted starting structures were relaxed again at a k-point where that band lies 0.26 eV higher. None gave a settled structure with those electrons localised in the gap. A DX centre isn't ruled out.", "These further numbers aren't settled. A state at a charge of 0 isn't counted, since some of the charge is in a band. If it is counted, then by HSE06's own states, at +1 and 0, (+1/0) lies 0.22 eV inside the conduction band. The energy of so spread an electron depends on the cell. At its one k-point, the perfect crystal's lowest empty level lies 0.61 eV above the conduction-band bottom, and the electron gains up to 0.16 eV by exchange with itself.", "The remaining notes are on the crystal's structure and ground state.", "At its size, the gap in r²SCAN is typically 20 to 40% too narrow, by our tests, and can be under half the real one."], "on_the_method": {"known_error": "Twenty donors' levels were 0.13 eV from measured ones on average, but the eight deeper than 0.1 eV were 0.3 off and the worst 1.2."}}, "run_times": {"this_property": ["Our DFT code, r²SCAN single point (12 atoms, 48 k-points): 16 s on 4 vCPUs (AMD EPYC).", "Our DFT code, HSE06 single point with band energies (12 atoms, 80 k-points, bands at 7 k-points): 3.8 min on 16 vCPUs (AMD EPYC).", "Our DFT code, r²SCAN single point with band energies (12 atoms, 96 k-points, bands at 4 k-points): 19 s on 4 vCPUs (AMD EPYC).", "Our DFT code, r²SCAN DFPT Γ-point phonons, permittivity and Born charges with their ground state (12 atoms, 120 k-points, further k-points of its own for the field's response): 2.0 min on 16 vCPUs (AMD EPYC).", "pydefect, finite-size charge corrections, 12 runs: 2 s each on 4 vCPUs, summing to 24 s.", "Its runs, timed or not, include those on the perfect crystal, and the semilocal search for the defect's structures."]}}